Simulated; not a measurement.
{"formula": "Mg6RhIn2", "space_group": "P-62m", "property": "plasma frequency and Fermi velocity", "method": {"name": "r²SCAN", "program": "The DFT code and BoltzTraP2 26.3.1", "known_error": "In our tests on 28 metals, its plasma frequencies missed the measured ones by 13% in the median and were mostly too high, most of all in the magnets Fe and FeSn, at 1.7 and 2.6 times the measured."}, "notes": ["BoltzTraP2 interpolated the bands from 285 irreducible k-points. The sums over the Fermi surface are at 300 K, without spin–orbit coupling. The plasma frequency is Drude's, unscreened. All electrons are taken to have one mean free path λ, which isn't calculated. Correlations that make electrons heavier are left out."], "structure": {"cell": {"a": 8.137, "c": 3.243}, "sites": [["Mg", "3f", 0.3572, 0, 0], ["Mg", "3g", 0.7416, 0, 0.5], ["Rh", "1a", 0, 0, 0], ["In", "2d", "1/3", "2/3", 0.5]], "relaxed_in": "r²SCAN", "starting_structure": "a calculated one from the Alexandria database"}, "values": {"plasma_frequency_eV": 4.77, "rms_fermi_velocity_1e5_m_per_s": 8.02, "resistivity_times_mean_free_path_1e-16_ohm_m2": 18.6, "lowest_plasma_frequency_eV": 4.57, "highest_plasma_frequency_eV": 5.14, "resistivity_times_mean_free_path_along_best_axis_1e-16_ohm_m2": 16.6, "resistivity_times_mean_free_path_along_worst_axis_1e-16_ohm_m2": 19.8}, "ground_state": {"method": "r²SCAN", "program": "dft", "energy_above_hull_meV_per_atom": 3, "magnetic_order": "none"}, "notes_on_the_results": {"notes": ["The plasma frequency is 4.57 eV in the ab plane and 5.14 along c, with a root mean square of 4.77. On their own k-mesh, these sums have 0.28 states per eV and atom at the Fermi level.", "The resistivity times λ is 19.8 × 10⁻¹⁶ Ω m² in the ab plane and 16.6 along c, with a harmonic mean of 18.6."]}, "run_times": {"this_property": ["r²SCAN single point with band energies, 2 runs (9 atoms, 300 k-points): 18 s (bands at 56 k-points) and 23 s (bands at 110 k-points) on 4 vCPUs (AMD EPYC).", "r²SCAN single point with band energies, 3 runs (9 atoms, 300 k-points): from 14 s (bands at 285 k-points) to 19 s (bands at 320 k-points) on 16 vCPUs (AMD EPYC), summing to 47 s.", "BoltzTraP2, band interpolation and Boltzmann transport, 3 runs (9 atoms): from 10 s (5 bands, 110 irreducible k-points) to 16 s (6 bands, 285 irreducible k-points) on 4 vCPUs (AMD EPYC), summing to 42 s.", "Together these used 18 vCPU-minutes."]}}